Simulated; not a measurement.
{"formula": "Mg2GeO4", "space_group": "Pnma", "property": "Seebeck coefficient against doping and temperature", "of": {"carriers": "electrons"}, "method": {"name": "Boltzmann equation at a constant relaxation time, on r²SCAN's bands with spin–orbit coupling", "program": "The DFT code and BoltzTraP2 26.3.1", "known_error": "In our only tests with gaps over 1 eV in r²SCAN, on three oxides and TiCoSb, whose gaps reach 2.2 eV, it fell short of all 14 measured coefficients, typically by a third. Our checks add no k-points between the lines that a note describes, so a value can occasionally be off by several times what they show, above all where many bands cross near an edge, as in a supercell."}, "notes": ["Each mass is that of one parabolic band with as many electrons and the same conductivity or Seebeck coefficient.", "The values without an axis are for grains of all orientations side by side.", "While one sign of carrier conducts, the coefficient depends on how the relaxation time changes with energy, and not on its length. The second set of values has scattering in proportion to the density of states, which in doped crystals missed measurements by more, nearly always falling short, and sometimes had the wrong sign.", "The highest power factor is sought among the dopings of 10¹⁷ to 10²¹ per cm³ that give the coefficient the carriers' own sign, and leave the Fermi level within 0.5 eV of the gap.", "Doping only moves the Fermi level in the static crystal's bands, which is crude at 10²¹ per cm³. Phonon drag and polarons are left out, and whether the crystal can be so doped or so heated isn't calculated.", "The remaining notes are on the crystal's structure and ground state.", "A real form can lie above another if it is made at high pressure or temperature. DFT can also misrank two forms, as r²SCAN puts rutile above anatase, and hcp Co above bcc.", "The gap in r²SCAN is typically 20 to 30% too narrow, by our tests."], "caution": "Some of these results are doubtful; see the notes after them.", "structure": {"cell": {"a": 10.292, "b": 6.023, "c": 4.913}, "sites": [["Mg", "4a", 0, 0, 0], ["Mg", "4c", 0.2243, 0.25, 0.4928], ["Ge", "4c", 0.4053, 0.25, 0.9356], ["O", "4c", 0.06, 0.25, 0.7292], ["O", "4c", 0.4082, 0.25, 0.2883], ["O", "8d", 0.1647, 0.521, 0.2661]], "relaxed_in": "r²SCAN", "starting_structure": "a calculated one from the Materials Project"}, "values": {"net_doping_per_cm3": [1e+18, 1e+19, 1e+20, 1e+21], "seebeck_coefficient_microvolt_per_K": {"300 K": [-375, -188, -56, null], "600 K": [-466, -271, -105, null], "900 K": [-520, -324, -145, null]}, "seebeck_coefficient_with_scattering_by_density_of_states_microvolt_per_K": {"300 K": [-330, -148, -34, null], "600 K": [-418, -225, -70, null], "900 K": [-469, -274, -102, null]}, "seebeck_coefficient_by_axis_microvolt_per_K": {"a": {"300 K": [-375, -187, -55, null], "600 K": [-466, -271, -105, null], "900 K": [-520, -324, -145, null]}, "b": {"300 K": [-376, -188, -56, null], "600 K": [-466, -272, -106, null], "900 K": [-520, -324, -145, null]}, "c": {"300 K": [-375, -188, -56, null], "600 K": [-466, -271, -105, null], "900 K": [-519, -323, -144, null]}}, "conductivity_over_relaxation_time_1e18_per_ohm_m_s": {"300 K": [0.069, 0.69, 6.4, null], "600 K": [0.067, 0.67, 6.3, null], "900 K": [0.065, 0.65, 6.2, null]}, "conductivity_over_relaxation_time_by_axis_1e18_per_ohm_m_s": {"a": {"300 K": [0.064, 0.64, 5.9, null], "600 K": [0.062, 0.62, 5.8, null], "900 K": [0.06, 0.6, 5.7, null]}, "b": {"300 K": [0.068, 0.68, 6.4, null], "600 K": [0.066, 0.66, 6.3, null], "900 K": [0.064, 0.64, 6.1, null]}, "c": {"300 K": [0.076, 0.75, 7.0, null], "600 K": [0.073, 0.73, 6.9, null], "900 K": [0.07, 0.7, 6.7, null]}}, "fermi_level_above_the_conduction_band_bottom_eV": {"300 K": [-0.05, 0.03, 0.19, null], "600 K": [-0.15, -0.02, 0.17, null], "900 K": [-0.27, -0.09, 0.15, null]}, "conductivity_mass_in_electron_masses": {"300 K": [0.41, 0.41, 0.44, null], "600 K": [0.42, 0.42, 0.44, null], "900 K": [0.43, 0.44, 0.46, null]}, "seebeck_mass_in_electron_masses": {"300 K": [0.4, 0.4, 0.41, null], "600 K": [0.4, 0.4, 0.41, null], "900 K": [0.41, 0.41, 0.42, null]}, "highest_power_factor_over_relaxation_time_1e10_W_per_m_K2_s": {"300 K": 2.6, "600 K": 7.2, "900 K": 13}, "doping_at_that_power_factor_per_cm3": {"300 K": 2e+19, "600 K": 6e+19, "900 K": 1e+20}, "seebeck_coefficient_at_that_power_factor_microvolt_per_K": {"300 K": -134, "600 K": -133, "900 K": -132}, "gap_of_these_bands_eV": 4.36}, "ground_state": {"method": "r²SCAN", "program": "dft", "energy_above_hull_meV_per_atom": 18, "magnetic_order": "none"}, "notes_on_the_results": {"notes": ["The bands have a gap of 4.36 eV, against a gap of 4.35 eV without spin–orbit coupling.", "Within 0.3 eV of their bottom, the conduction bands have minima at Γ (one valley).", "The sums count the calculated bands' states within 1.2 eV of the band edges, with BoltzTraP2's limit on the Fermi function's argument (fd._FD_XMAX) set to 60. For the second set, our script finds the mean squared velocity at each energy in bins of 0.005 meV, on up to eight randomly shifted k-meshes.", "BoltzTraP2 interpolated the bands from 459 k-points that symmetry leaves distinct, and misses further points near the edges by about 1 meV. The crystal's lattice planes lie up to 10.3 Å apart, so each k-point near a band edge was put on a line of 16 across the zone, at right angles to those planes. As a check, the sums were repeated with lines of half as many, and with a Fourier series that is smoother from one line to the next, each time with other random shifts. That changes the given tables of Seebeck coefficients and conductivities by 2% or less, with a coefficient's size taken as at least 86 μV/K and at most 500.", "A null Seebeck coefficient at one doping is where the Fermi level would lie over 0.5 eV beyond the gap, which wasn't calculated.", "The remaining notes are on the crystal's structure and ground state.", "The crystal lies 18 meV per atom above another structure of this formula, a measured one (COD 9010486) in space group Fd-3m."]}, "run_times": {"this_property": ["r²SCAN+SOC single point with band energies, 6 runs (28 atoms, 36 k-points): from 27 s (bands at 27 k-points) to 2.3 min (bands at 123 k-points) on 16 vCPUs, summing to 8.1 min.", "BoltzTraP2, band interpolation and Boltzmann transport, 3 runs (28 atoms, 22 bands): from 13 s (247 irreducible k-points) to 16 s (459 irreducible k-points) on 4 vCPUs (AMD EPYC), summing to 45 s.", "BoltzTraP2, band interpolation and search for valleys (28 atoms, 22 bands, 96 irreducible k-points): 2 s on 4 vCPUs (Intel Xeon).", "Together these used 2.2 vCPU-hours."]}}